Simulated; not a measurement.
{"formula": "LiEu3SiO4Cl3", "space_group": "Pmna", "property": "band gap", "method": {"name": "HSE06, without phonons or spin–orbit coupling", "program": "our DFT code", "known_error": "In our tests on three rock-salt chalcogenides of divalent europium, HSE06's gap was 1 to 1.5 eV narrower than the measured one, and we have no test on its other compounds."}, "notes": ["With divalent europium this gap depends on the code: VASP's is usually about 0.3 eV narrower than our DFT code's.", "HSE06 with spin–orbit coupling isn't set up here for magnets.", "Coordinates of k are in the reciprocal axes of the conventional cell.", "The remaining notes are on the crystal's structure and ground state.", "r²SCAN can make the volume of a compound of divalent Eu 5% too small.", "r²SCAN puts europium's filled 4f states too high, so the real gap may be much wider than r²SCAN's.", "r²SCAN can choose the wrong magnetic order, or give one to a crystal that really has none."], "structure": {"cell": {"a": 9.404, "b": 6.969, "c": 13.546}, "sites": [["Li", "2a", 0, 0, 0], ["Li", "2b", 0.5, 0, 0], ["Eu", "4f", 0.2408, 0.5, 0], ["Eu", "4g", 0.25, 0.1684, 0.25], ["Eu", "4h", 0, 0.2774, 0.6907], ["Si", "4h", 0, 0.2931, 0.3885], ["O", "4h", 0, 0.078, 0.341], ["O", "4h", 0, 0.2765, 0.5084], ["O", "8i", 0.1391, 0.4128, 0.3504], ["Cl", "4h", 0, 0.2998, 0.1071], ["Cl", "8i", 0.1834, 0.1653, 0.8742]], "relaxed_in": "r²SCAN", "starting_structure": "a measured one from the Crystallography Open Database"}, "values": {"band_gap_eV": 2.81, "gap_type": "direct", "valence_top_at": "Γ", "conduction_bottom_at": "Γ", "least_direct_gap_eV": 2.81, "band_gap_with_spin_orbit_eV": null}, "ground_state": {"method": "r²SCAN", "program": "our DFT code", "energy_above_hull_meV_per_atom": 1, "band_gap_eV": 0.83, "magnetic_order": "ferromagnetic"}, "notes_on_the_results": {"notes": ["Both edges belong to the majority spin.", "The valence bands are as high at the zone-boundary point k = (0.5, 0, 0), to within 0.01 eV."]}, "run_times": {"this_property": ["Our DFT code, HSE06 single point with band energies (48 atoms, 12 k-points, bands at 6 k-points, spin-polarised): 2.0 min on 32 vCPUs (AMD EPYC)."]}}